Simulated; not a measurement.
{"formula": "Cu2Au3", "space_group": "I4/mmm", "property": "optical response and colour of a metal", "method": {"name": "r²SCAN", "program": "dft", "known_error": "In our tests on 21 metals, its reflectance near 633 nm missed the measured one by 4 percentage points in the median, but by 19 to 28 in copper, TiN and AuAl₂, and in an earlier test by 38 in VN."}, "notes": ["The spectrum is that of independent particles, without local fields or spin–orbit coupling. The free electrons' damping isn't calculated, but taken as 0.1 eV. The transitions between bands are smeared by 0.1 eV, and their lifetimes, which would smooth peaks and dips, are left out.", "A reflectance is a flat surface's at normal incidence, and the colour is that of its mirror reflection in daylight. They and ε are means over polarisations. The film is free-standing and has that mean ε, and the sunlight is AM1.5G. The sphere is far smaller than the wavelength, and a value for a range is a mean over photon energy.", "r²SCAN puts the filled d bands of Cu and Au too high, so any transitions from them begin too low, in a true metal by some tenths of an eV.", "The lowest plasmon is taken as the first energy at which ε₁ rises through zero with an ε₂ under 2, or under 5 if that zero is sharp."], "structure": {"cell": {"a": 2.869, "c": 18.397}, "sites": [["Cu", "4e", 0, 0, 0.404], ["Au", "2a", 0, 0, 0], ["Au", "4e", 0, 0, 0.1909]], "relaxed_in": "r²SCAN", "starting_structure": "a calculated one from the Alexandria database"}, "values": {"unscreened_plasma_energy_of_free_electrons_eV": 8.42, "least_unscreened_plasma_energy_over_polarisations_eV": 7.81, "polarisation_of_plasmon_and_onset": "across c", "lowest_plasmon_eV": null, "interband_onset_eV": null, "reflectance_percent": {"450 nm": 51, "550 nm": 62, "633 nm": 71, "650 nm": 74}, "permittivity_at_633_nm": {"ε1": -9.4, "ε2": 7.1}, "interband_ε2": {"0.5 eV": 32, "0.75 eV": 16, "1 eV": 6.1, "1.25 eV": 3.2, "1.5 eV": 2.0, "2 eV": 6.5, "3 eV": 7.6, "5 eV": 5.1}, "plasmonic_quality_−ε1/ε2_at_633_nm": 1.3, "colour_CIELAB": {"L*": 83, "a*": 2, "b*": 11, "C*": 11}, "sunlight_absorbed_by_an_opaque_piece_percent": 22, "daylight_through_a_10_nm_film_percent": 42, "width_of_hyperbolic_range_eV": 0.0, "absorption_of_a_small_sphere_in_water_um2_per_um3": {"400 to 700 nm": 29, "700 to 1350 nm": 1.4}, "mean_interband_ε2_from_800_to_2500_nm": 10}, "ground_state": {"method": "r²SCAN", "program": "dft", "energy_above_hull_meV_per_atom": 0, "magnetic_order": "none"}, "notes_on_the_results": {"notes": ["The free electrons' plasma energy is 8.42 eV (8.7 across c and 7.8 along c). The plasmon is given for light polarised across c, where the crystal conducts best. That polarisation's ε₁ first rises through zero at 8.23 eV, but with an ε₂ of 3.0 that is too damped to count as a plasmon. With such a loss a zero counts only if its width is under a fifth of its energy, and this one's width is 6.53 eV. That polarisation has no plasmon up to 22 eV.", "Up to 8 eV, the mean ε₂ of the transitions between bands has a local peak of 7.9 at 3.2 eV. For light polarised across c, the ε₂ of the transitions between bands is already over 1 at 0.3 eV, the lowest energy that is looked at, so no onset is given.", "At 633 nm, depending on the polarisation, it reflects 73% across c and 68% along c, a contrast of 5 points.", "The absorption of a small sphere of it in water has no strong, clear peak between 0.5 and 5 eV, but rises to 83 μm² per μm³ by 5 eV. The sphere's plasmon needs ε₁ near −3.5 and a small ε₂.", "From 5.80 eV to 8 eV, the highest that is looked at, ε₁ is negative for one polarisation and positive for another. But to count as hyperbolic it has to be larger in size than ε₂ in both, and no such range is 0.05 eV wide. Within that stretch it comes nearest at 6.31 eV, where ε is −0.46 + 4.2i across c and 0.45 + 4.0i along c."]}, "run_times": {"this_property": ["r²SCAN single point with independent-particle optics (5 atoms, 1,125 k-points, 24 empty bands): 5.0 min on 4 vCPUs (AMD EPYC)."]}}